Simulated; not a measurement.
{"formula": "BaGeN2", "space_group": "Cmce", "property": "Seebeck coefficient against doping and temperature", "of": {"carriers": "electrons"}, "method": {"name": "Boltzmann equation at a constant relaxation time, on r²SCAN's bands with spin–orbit coupling", "program": "The DFT code and BoltzTraP2 26.3.1", "known_error": "In our only tests with gaps over 1 eV in r²SCAN, on three oxides and TiCoSb, whose gaps reach 2.2 eV, it fell short of all 14 measured coefficients, typically by a third."}, "notes": ["BoltzTraP2 interpolated the bands from 155 k-points that symmetry leaves distinct, and misses further points near the edges by about 1 meV.", "Each mass is that of one parabolic band with as many electrons and the same conductivity or Seebeck coefficient.", "The values without an axis are for grains of all orientations side by side.", "While one sign of carrier conducts, the coefficient depends on how the relaxation time changes with energy, and not on its length. The second set of values has scattering in proportion to the density of states, which in doped crystals missed measurements by more, nearly always falling short, and sometimes had the wrong sign.", "Doping only moves the Fermi level in the static crystal's bands, which is crude at 10²¹ per cm³. Phonon drag and polarons are left out, and whether the crystal can be so doped or so heated isn't calculated.", "The remaining notes are on the crystal's structure and ground state.", "The gap in r²SCAN is typically 20 to 30% too narrow, by our tests."], "structure": {"cell": {"a": 5.807, "b": 11.868, "c": 7.701}, "sites": [["Ba", "8f", 0, 0.1715, 0.0714], ["Ge", "8f", 0, 0.0554, 0.6453], ["N", "8e", 0.25, 0.3775, 0.25], ["N", "8f", 0, 0.1004, 0.4066]], "relaxed_in": "r²SCAN", "starting_structure": "a calculated one from the Open Quantum Materials Database"}, "values": {"net_doping_per_cm3": [1e+18, 1e+19, 1e+20, 1e+21], "seebeck_coefficient_microvolt_per_K": {"300 K": [-360, -175, -53, -52], "600 K": [-464, -272, -126, -91], "900 K": [-564, -370, -205, -120]}, "seebeck_coefficient_with_scattering_by_density_of_states_microvolt_per_K": {"300 K": [-307, -129, -16, 60], "600 K": [-398, -207, -46, 78], "900 K": [-470, -275, -96, 48]}, "seebeck_coefficient_by_axis_microvolt_per_K": {"a": {"300 K": [-358, -173, -51, -45], "600 K": [-460, -268, -119, -73], "900 K": [-552, -358, -190, -96]}, "b": {"300 K": [-362, -176, -53, -29], "600 K": [-463, -270, -116, -77], "900 K": [-555, -360, -192, -118]}, "c": {"300 K": [-359, -174, -55, -76], "600 K": [-472, -282, -151, -114], "900 K": [-592, -398, -239, -138]}}, "conductivity_over_relaxation_time_1e18_per_ohm_m_s": {"300 K": [0.077, 0.75, 6.3, 20], "600 K": [0.066, 0.64, 4.9, 20], "900 K": [0.044, 0.43, 3.5, 18]}, "conductivity_over_relaxation_time_by_axis_1e18_per_ohm_m_s": {"a": {"300 K": [0.075, 0.72, 5.8, 17], "600 K": [0.062, 0.6, 4.5, 16], "900 K": [0.041, 0.39, 3.2, 14]}, "b": {"300 K": [0.099, 0.98, 8.5, 20], "600 K": [0.085, 0.83, 6.4, 20], "900 K": [0.056, 0.55, 4.4, 19]}, "c": {"300 K": [0.058, 0.56, 4.6, 24], "600 K": [0.05, 0.48, 3.9, 23], "900 K": [0.036, 0.36, 3.1, 21]}}, "fermi_level_above_the_conduction_band_bottom_eV": {"300 K": [-0.04, 0.03, 0.19, 0.37], "600 K": [-0.15, -0.02, 0.15, 0.35], "900 K": [-0.3, -0.12, 0.08, 0.32]}, "conductivity_mass_in_electron_masses": {"300 K": [0.36, 0.37, 0.45, 1.4], "600 K": [0.43, 0.44, 0.57, 1.4], "900 K": [0.64, 0.65, 0.79, 1.6]}, "seebeck_mass_in_electron_masses": {"300 K": [0.35, 0.36, 0.39, 1.8], "600 K": [0.4, 0.41, 0.52, 1.6], "900 K": [0.58, 0.59, 0.72, 1.5]}, "highest_power_factor_over_relaxation_time_1e10_W_per_m_K2_s": {"300 K": 5.6, "600 K": 16, "900 K": 26}, "doping_at_that_power_factor_per_cm3": {"300 K": 1e+21, "600 K": 1e+21, "900 K": 1e+21}, "seebeck_coefficient_at_that_power_factor_microvolt_per_K": {"300 K": -52, "600 K": -91, "900 K": -120}, "with_a_coefficient_of_at_least_100_microvolt_per_K": {"highest_power_factor_over_relaxation_time_1e10_W_per_m_K2_s": {"300 K": 2.4, "600 K": 12}, "doping_at_that_power_factor_per_cm3": {"300 K": 2e+19, "600 K": 4e+20}, "seebeck_coefficient_at_that_power_factor_microvolt_per_K": {"300 K": -131, "600 K": -100}}, "gap_of_these_bands_eV": 2.7}, "ground_state": {"method": "r²SCAN", "program": "dft", "energy_above_hull_meV_per_atom": 0, "magnetic_order": "none"}, "notes_on_the_results": {"notes": ["The bands have a gap of 2.70 eV, against a gap of 2.70 eV without spin–orbit coupling.", "Within 0.3 eV of their bottom, the conduction bands have minima at Γ (one valley).", "The highest power factor is sought among the dopings of 10¹⁷ to 10²¹ per cm³ that give the coefficient the carriers' own sign, and leave the Fermi level within 0.5 eV of the gap. At 300, 600 and 900 K it is still rising at one of those limits. At 300 and 600 K its coefficient is under 100 μV/K in size, so the carriers' own conduction of heat would leave a poor thermoelectric."]}, "run_times": {"this_property": ["r²SCAN+SOC single point with band energies, 3 runs (16 atoms, 45 k-points): from 18 s (bands at 29 k-points) to 49 s (bands at 117 k-points) on 16 vCPUs (AMD EPYC), summing to 88 s.", "BoltzTraP2, band interpolation and Boltzmann transport (16 atoms, 13 bands, 155 irreducible k-points): 6 s on 4 vCPUs (AMD EPYC).", "BoltzTraP2, band interpolation and search for valleys (16 atoms, 13 bands, 155 irreducible k-points): 3 s on 4 vCPUs (AMD EPYC).", "Together these used 24 vCPU-minutes."]}}